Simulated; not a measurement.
{"film": "amorphous sp²-bonded BN", "guest": "Ir", "method": "Plane-wave PAW DFT in our DFT code, at Γ, in fixed periodic cells with one added atom of the guest. Many starts were proposed by a learned potential, and r²SCAN found every structure here, with a cutoff of 330 eV, coarse grids and a held total spin. Energies are single points at those structures, with a free spin and the program's search for lower electronic states, in r²SCAN, r²SCAN+rVV10 and PBEsol at 570 eV, and in HSE06 and DD-PBE0 at 510 eV. (The cutoffs are smooth, and the program's warnings quote their upper ends, 10% higher.) Another method may prefer another site, spin or path than r²SCAN's. DD-PBE0 is PBE0 with 1/ε∞ of exact exchange, here 0.27. A full shell with a wide gap was tested for a magnetic state only in r²SCAN. There is no spin–orbit coupling, and no thermal or zero-point term. A cell's highest filled and lowest empty Kohn–Sham levels are given where they lie at the guest, shifted for its images, which can put them outside the gap.", "cells": "The film is modelled by 5 periodic cells, with no surface, which were chosen from 12 for a low energy and a wide gap. Each was built from chosen groups, with no dangling bond, by Wooten, Winer and Weaire's bond switching on our own rough springs, at a chosen 2.1 g/cm³, so its chemistry is assumed, and a deposited film has more defects. The learned potential PET-MAD-S 1.6 then relaxed each, with or without a brief anneal, and kept whichever of 20 or more local disturbances lowered it, and r²SCAN+rVV10 relaxed it to zero stress. This record uses 3 of them.", "check_against_measurements": "We found no measured energy of solution or charge level to check these against. Ten ions' bonds in silica, two silicate glasses and As₂Se₃ were a mean of 3.7% from those in X-ray absorption, and mostly too long, which missed our mark of 3%. The measured ions have compensating charges nearby, which these lack, and six are in a glass of another composition.", "known_errors": "Cells scatter by a median 0.14 eV, and in 10 trials another seed's first search moved the stablest energy by a mean of 0.15 eV (each about 6% of a typical one), and at worst by 0.65 eV. In cells four times as large, 9 energies at charge +1 moved by a mean of 0.02 eV (about 1%), 16 at +2 by 0.10 eV (2%), and 10 at higher charges by 0.25 eV (5%), and at worst by 0.53 eV. About a tenth of charged sites have a potential that is centred away from the guest, and can be further off. VASP's r²SCAN, at the same structures, differed from 21 energies of solution by a mean of 0.04 eV (1.5%). A search twice as hard found a site over 0.1 eV lower for 16 of 81 charges, and ended that much higher for 3. Real films have rarer and deeper sites, and other defects, than a few small cells do, and their density may differ.", "film_alone": {"atoms_in_a_cell": {"B": 66, "N": 66}, "density_g_per_cm3": 2.14, "r²SCAN_permittivity_at_Γ_as_a_median_of_three_cells": {"static": 5.74, "optical": 3.69}, "gap_at_Γ_eV": {"r²SCAN": 2.53, "r²SCAN+rVV10": 2.5, "PBEsol": 1.99, "HSE06": 3.39, "DD-PBE0": 4.33}, "flaws_summed_over_these_cells": {"B with 4 bonds": 2}}, "definitions": "An energy of solution is that of moving one atom from its own crystal (fcc Ir, relaxed in each semilocal method on a dense mesh), or from the vacuum, to the lowest site found in a cell. Any electrons go to or from the middle of that method's gap. A real contact sets another Fermi level, and each eV higher adds the charge × 1 eV, so a negative energy needn't mean that the metal dissolves. A charge is the whole cell's, and needn't be the guest's oxidation state. Its images are corrected by Kumagai and Oba's scheme. Charges from −1 to +3 were tried. A learned potential relaxed over 100 starts in a cell, in its voids and its bonds, and at each charge r²SCAN relaxed the lowest few and some others. In cell 1 r²SCAN also started from low sites found there for Os. The guest replaces no atom, so a slow reaction with the film could end lower. A charge has values only if r²SCAN leaves no loose electron, hole or spin in the film in at least half of the cells, though the film's own bonds may take up or give a pair of electrons. A level under 0 or over the gap lies in a band. Two of the film's atoms count as bonded up to 0.33 Å over their covalent radii's sum, unless both are Si, Ge, B or P and they share two or more N, O or C neighbours. A bond is listed as broken or made only if their distance also changes by over 0.5 Å, and a metal's contacts with metals, Si or Ge aren't listed.", "stablest_charge_at_mid-gap": {"r²SCAN": "−1", "r²SCAN+rVV10": "−1", "PBEsol": "−1", "HSE06": "+1", "DD-PBE0": "+1"}, "its_mean_energy_of_solution_eV": {"from_the_free_atom": {"r²SCAN+rVV10": -6.37, "PBEsol": -7.29, "HSE06": -5.27, "DD-PBE0": -5.24}}, "references'_moments_μB": {"the_free_atom": 3.0}, "mean_charge_levels_over_the_valence_edge_eV": {"r²SCAN": {"+2/+1": -0.48, "0/−1": 1.06}, "r²SCAN+rVV10": {"+2/+1": -0.49, "0/−1": 1.05}, "PBEsol": {"+2/+1": -0.59, "+1/0": 0.79, "0/−1": 0.83}, "HSE06": {"+2/+1": -0.06, "+1/−1": 1.71}, "DD-PBE0": {"+2/+1": 0.4, "+1/−1": 2.21}}, "methods_agree_on": {"the_stablest_charge": false, "the_sign_from_its_crystal": true, "the_sign_from_the_free_atom": true}, "by_charge": {"−1": {"mean_from_the_free_atom_eV": {"r²SCAN+rVV10": -6.37, "PBEsol": -7.29, "HSE06": -5.25, "DD-PBE0": -5.15}, "r²SCAN_lowest_sites": {"cell 1": {"charge_correction_in_that_eV": 0.28, "film's_bonds_changed": {"broken": {"B–N": 10}, "made": {"B–N": 11}}, "neighbours_Å": "B 2.08, B 2.11, N 2.14, N 2.21, N 2.23, B 2.24, B 2.27", "guest's_Bader_charge_e": 0.08, "cell's_moment_μB": 0, "highest_filled_level": {"over_the_film's_valence_edge_eV": 1.08, "share_on_the_guest": 0.19}, "lowest_empty_level": {"over_the_film's_valence_edge_eV": 2.97, "share_on_the_guest": 0.35}}, "cell 2": {"from_its_crystal_eV": 2.52, "charge_correction_in_that_eV": 0.31, "film's_bonds_changed": {"broken": {"B–N": 2}, "made": {"B–N": 2}}, "neighbours_Å": "B 1.96, N 2.01, N 2.11, B 2.24, B 2.25", "guest's_Bader_charge_e": -0.25, "cell's_moment_μB": 0, "highest_filled_level": {"over_the_film's_valence_edge_eV": 1.18, "share_on_the_guest": 0.56}}, "cell 3": {"charge_correction_in_that_eV": 0.34, "film's_bonds_changed": {"broken": {"B–N": 3}, "made": {"B–N": 5}}, "neighbours_Å": "B 2.04, B 2.05, B 2.07, N 2.08, N 2.15, N 2.55", "guest's_Bader_charge_e": -0.16, "cell's_moment_μB": 0, "highest_filled_level": {"over_the_film's_valence_edge_eV": 1.19, "share_on_the_guest": 0.46}}}}, "0": {"mean_from_its_crystal_eV": {"r²SCAN+rVV10": 1.4, "PBEsol": 1.26}, "mean_from_the_free_atom_eV": {"r²SCAN+rVV10": -6.17, "PBEsol": -7.12, "HSE06": -5.24, "DD-PBE0": -5.17}, "r²SCAN_lowest_sites": {"cell 1": {"film's_bonds_changed": {"broken": {"B–N": 9}, "made": {"B–N": 11}}, "neighbours_Å": "B 2.12, N 2.14, B 2.20, N 2.21, N 2.21, B 2.34, N 2.36, B 2.41", "guest's_Bader_charge_e": 0.29, "cell's_moment_μB": 1.0, "guest's_Hirshfeld_moment_μB": 0.44, "highest_filled_level": {"over_the_film's_valence_edge_eV": 0.6, "share_on_the_guest": 0.32}, "lowest_empty_level": {"over_the_film's_valence_edge_eV": 1.52, "share_on_the_guest": 0.37}}, "cell 2": {"from_its_crystal_eV": 2.64, "film's_bonds_changed": {"broken": {"B–N": 2}, "made": {"B–N": 2}}, "neighbours_Å": "B 2.04, N 2.04, N 2.13, B 2.26, B 2.35, N 2.36", "guest's_Bader_charge_e": 0.1, "cell's_moment_μB": 1.0, "guest's_Hirshfeld_moment_μB": 0.65, "lowest_empty_level": {"over_the_film's_valence_edge_eV": 1.35, "share_on_the_guest": 0.53}}, "cell 3": {"film's_bonds_changed": {"broken": {"B–N": 3}, "made": {"B–N": 5}}, "neighbours_Å": "N 2.08, B 2.11, B 2.14, N 2.17, B 2.18, N 2.47, N 2.47", "guest's_Bader_charge_e": 0.18, "cell's_moment_μB": 1.0, "guest's_Hirshfeld_moment_μB": 0.52, "highest_filled_level": {"over_the_film's_valence_edge_eV": 0.2, "share_on_the_guest": 0.28}, "lowest_empty_level": {"over_the_film's_valence_edge_eV": 1.25, "share_on_the_guest": 0.45}}}}, "+1": {"mean_from_its_crystal_eV": {"r²SCAN+rVV10": 1.65, "PBEsol": 1.47}, "mean_from_the_free_atom_eV": {"r²SCAN+rVV10": -5.93, "PBEsol": -6.91, "HSE06": -5.27, "DD-PBE0": -5.24}, "r²SCAN_lowest_sites": {"cell 1": {"charge_correction_in_that_eV": 0.25, "film's_bonds_changed": {"broken": {"B–N": 9}, "made": {"B–N": 11}}, "neighbours_Å": "N 2.08, N 2.12, N 2.18, N 2.21, B 2.21, B 2.25, N 2.39, B 2.78", "guest's_Bader_charge_e": 0.71, "cell's_moment_μB": 0, "lowest_empty_level": {"over_the_film's_valence_edge_eV": 2.01, "share_on_the_guest": 0.28}}, "cell 2": {"from_its_crystal_eV": 3.01, "charge_correction_in_that_eV": 0.15, "film's_bonds_changed": {"broken": {"B–N": 2}, "made": {"B–N": 3}}, "neighbours_Å": "N 2.08, B 2.09, N 2.11, N 2.32, B 2.77", "guest's_Bader_charge_e": 0.48, "cell's_moment_μB": 0}, "cell 3": {"from_its_crystal_eV": 1.86, "charge_correction_in_that_eV": 0.06, "film's_bonds_changed": {"broken": {"B–N": 4}, "made": {"B–N": 6}}, "neighbours_Å": "N 2.03, N 2.09, B 2.15, N 2.19, N 2.19, B 2.22", "guest's_Bader_charge_e": 0.48, "cell's_moment_μB": 0, "highest_filled_level": {"over_the_film's_valence_edge_eV": -0.08, "share_on_the_guest": 0.38}}}}, "+2": {"mean_from_its_crystal_eV": {"r²SCAN+rVV10": 3.39, "PBEsol": 3.06}, "mean_from_the_free_atom_eV": {"r²SCAN+rVV10": -4.19, "PBEsol": -5.32, "HSE06": -3.52, "DD-PBE0": -3.47}, "r²SCAN_lowest_sites": {"cell 1": {"charge_correction_in_that_eV": 0.78, "film's_bonds_changed": {"broken": {"B–N": 9}, "made": {"B–N": 11}}, "neighbours_Å": "N 2.08, N 2.12, N 2.18, N 2.21, B 2.21, B 2.25, N 2.40, B 2.77", "guest's_Bader_charge_e": 0.71, "cell's_moment_μB": 1.0}, "cell 2": {"from_its_crystal_eV": 4.91, "charge_correction_in_that_eV": 0.85, "film's_bonds_changed": {"broken": {"B–N": 2}, "made": {"B–N": 3}}, "neighbours_Å": "N 2.04, N 2.08, B 2.12, N 2.32, B 2.78", "guest's_Bader_charge_e": 0.59, "cell's_moment_μB": 1.0, "guest's_Hirshfeld_moment_μB": 0.28}, "cell 3": {"from_its_crystal_eV": 3.26, "charge_correction_in_that_eV": 0.66, "film's_bonds_changed": {"broken": {"B–N": 4}, "made": {"B–N": 6}}, "neighbours_Å": "N 1.96, N 2.08, N 2.17, N 2.22, B 2.23, B 2.30", "guest's_Bader_charge_e": 0.69, "cell's_moment_μB": 1.0, "guest's_Hirshfeld_moment_μB": 0.45, "lowest_empty_level": {"over_the_film's_valence_edge_eV": -0.43, "share_on_the_guest": 0.39}}}}}, "charges_with_no_value": {"+3": "In r²SCAN a hole lies in the film, or in a new bond between its anions, in most or all of the cells."}, "doubts": ["Some of these results are doubtful; see the notes after them."], "notes_on_the_results": {"doubts": ["No lower charge than the stablest was tried.", "At charge −1 in cell 1, a site that was lower only by the film's own settling was passed over.", "At charge −1 in cell 2, the film ends 2.75 eV lower in r²SCAN once the guest is taken out again, and that gain isn't counted.", "At charge −1 in cell 3, a site that was lower only by the film's own settling was passed over.", "At charge −1 in cell 3, the film ends 0.47 eV lower in r²SCAN once the guest is taken out again, and that gain isn't counted.", "At charge 0 in cell 1, a site that was lower only by the film's own settling was passed over.", "At charge 0 in cell 2, the film ends 2.75 eV lower in r²SCAN once the guest is taken out again, and that gain isn't counted.", "At charge 0 in cell 3, a site that was lower only by the film's own settling was passed over.", "At charge 0 in cell 3, the film ends 0.47 eV lower in r²SCAN once the guest is taken out again, and that gain isn't counted.", "At charge +1 in cell 2, the film ends 2.75 eV lower in r²SCAN once the guest is taken out again, and that gain isn't counted.", "At charge +1 in cell 3, a site that was lower only by the film's own settling was passed over.", "At charge +2 in cell 1, in r²SCAN, r²SCAN+rVV10, PBEsol, HSE06 and DD-PBE0, a hole lies in the film, or in a new bond between its anions.", "At charge +2 in cell 2, the film ends 2.75 eV lower in r²SCAN once the guest is taken out again, and that gain isn't counted.", "At charge +2 in cell 3, the charge may only just stay at the guest, as it didn't in the search's first look, which can have been at another site.", "At charge +2, the cells' sites rank quite differently in DD-PBE0 than in r²SCAN, so the mean there is probably too high, and its levels unsure."]}, "run_times": ["the guest's starting places, by geometry alone, 3 runs: 22 to 23 s each on 4 vCPUs (Intel Xeon).", "relaxations with a learned potential, and not DFT, 30 runs (133 atoms): 6 to 30 s each on one shared H100.", "relaxations at each charge, in r²SCAN at the searches' cutoff, in our DFT code, 3 runs (133 atoms): 237 to 312 s each on one H100.", "relaxations at each charge, in r²SCAN at the searches' cutoff, in our DFT code, 8 runs (133 atoms): 443 to 5,033 s each on 4 vCPUs (AMD EPYC 9755).", "relaxations of the film with the guest taken out, in r²SCAN at the searches' cutoff, in our DFT code, 21 runs (132 atoms): 53 to 1,434 s each on 4 vCPUs (AMD EPYC, AMD EPYC 9755).", "single points in r²SCAN, with the search for lower states, in our DFT code, 21 runs (132 atoms): 36 to 263 s each on 8 vCPUs (AMD EPYC 9755, Intel Xeon 6975P-C).", "single points in r²SCAN, then r²SCAN+rVV10, then PBEsol, with the search for lower states, in our DFT code, 18 runs (132 to 133 atoms): 33 to 479 s each on 8 vCPUs (AMD EPYC, AMD EPYC 9755).", "single points in HSE06, then DD-PBE0, with the search for lower states, in our DFT code, 3 runs (132 atoms): 12 to 15 s each on one H200.", "single points in HSE06, then DD-PBE0, with the search for lower states, in our DFT code, 15 runs (133 atoms): 22 to 63 s each on one H100.", "the free atom in r²SCAN, in our DFT code (1 atoms): 272 s on 8 vCPUs (AMD EPYC).", "the free atom in r²SCAN+rVV10, in our DFT code (1 atoms): 353 s on 8 vCPUs (AMD EPYC).", "the free atom in PBEsol, in our DFT code (1 atoms): 389 s on 8 vCPUs (AMD EPYC).", "the free atom in HSE06, in our DFT code (1 atoms): 138 s on 8 vCPUs (AMD EPYC).", "the free atom in DD-PBE0, in our DFT code (1 atoms): 143 s on 8 vCPUs (Intel Xeon).", "the guest's own crystal, relaxed in r²SCAN, in our DFT code (1 atoms): 13 s on 8 vCPUs (AMD EPYC).", "the guest's own crystal, relaxed in r²SCAN+rVV10, in our DFT code (1 atoms): 15 s on 8 vCPUs (AMD EPYC).", "the guest's own crystal, relaxed in PBEsol, in our DFT code (1 atoms): 10 s on 8 vCPUs (AMD EPYC)."]}